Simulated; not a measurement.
{"formula": "Pb3Zn3V2TeO14", "space_group": "P321", "property": "piezoelectric response", "method": {"name": "r²SCAN, from the Berry phases and stresses of strained cells, the Born charges and the vibrations at Γ, at 0 K", "program": "dft", "known_error": "In our tests of r²SCAN on three crystals like wurtzite, d₃₃ was 2 to 20% from the measured one, and a soft crystal's coefficients, or those whose electrons' and atoms' parts largely cancel, can be much further off."}, "notes": ["The coefficients are the independent ones of one domain, in Voigt's notation, with x along a and y in the plane of a and b. e is for a held strain, and d for a free crystal. Both change sign in the inverted crystal.", "The values leave out spin–orbit coupling.", "The remaining notes are on the crystal's structure and ground state.", "In our tests on thirteen oxides of pentavalent V, the gap in r²SCAN was from 13% narrower than the measured one to 30% wider, and more often wider.", "With spin–orbit coupling a gap in r²SCAN is usually too narrow, so it needn't be nearer the real one than the gap without."], "caution": "Some of these results are doubtful; see the notes after them.", "values": {"largest_longitudinal_e_C_per_m2": null, "largest_longitudinal_d_pC_per_N": null, "largest_shear_d_pC_per_N": null, "size_of_hydrostatic_d_pC_per_N": null, "largest_longitudinal_g_mV_m_per_N": null, "largest_thickness_coupling_k2_percent": null, "largest_shear_thickness_coupling_k2_percent": null, "largest_clamped_film_e31f_C_per_m2": null, "largest_harvesting_figure_GPa": null, "e_C_per_m2": null, "d_pC_per_N": null}, "structure": {"cell": {"a": 8.637, "c": 5.189}, "sites": [["Pb", "3e", 0.393, 0, 0], ["Zn", "3f", 0.7572, 0, 0.5], ["V", "2d", "1/3", "2/3", 0.5492], ["Te", "1a", 0, 0, 0], ["O", "2d", "1/3", "2/3", 0.2263], ["O", "6g", 0.0873, 0.2101, 0.2131], ["O", "6g", 0.1917, 0.7355, 0.6714]], "relaxed_in": "r²SCAN", "starting_structure": "a measured one from the Crystallography Open Database"}, "ground_state": {"method": "r²SCAN", "program": "dft", "energy_above_hull_meV_per_atom": 0, "magnetic_order": "none"}, "notes_on_the_results": {"notes": ["The numbers that follow are only as calculated, and are too unsure to count as results. A small error in the forces would change the coefficients e by more than a quarter, mostly through the vibration at 21 cm⁻¹. That vibration's kinetic energy is 73% Pb and 17% O.", "Piezoelectric stress coefficients, with x along a and y in the plane of a and b: e₁₁ = 0.62 and e₁₄ = −2.93 C/m². Strain coefficients, for a free crystal, as calculated but too unsure to count: d₁₁ = 26.0 and d₁₄ = −318 pC/N.", "Elastic constants, with the atoms free and no field: C₁₁ = 96.6, C₁₂ = 39.3, C₁₃ = 54.7, C₃₃ = 128, C₄₄ = 9.7 and C₁₄ = 2.8 GPa.", "The longitudinal e is largest in size along a, at +0.62 C/m². Of that, +0.21 comes from the electrons with the atoms held, and +0.41 from the atoms' shifts, to which the vibration at 21 cm⁻¹ (73% Pb and 17% O, by kinetic energy) gives +0.44.", "A plate's most nearly longitudinal thickness vibration has a coupling k² of up to 0.7%, with the plate's normal along a. Along it, the stiffness against stretching is 97 GPa. A shear thickness vibration's k² is too unsure to count as a result, since a small error in the forces would change it by more than a quarter.", "A clamped film's transverse coefficient e₃₁,f is too unsure to count as a result, since a small error in the forces would change it by more than a quarter.", "The strain coefficients d are too unsure to count one by one, since together they would change by more than a quarter with C₁₁, C₂₂, … C₆₆ each 1 GPa stiffer and the vibrations stiffer by their likely error. Most of that change comes from the vibrations, the lowest of which is at 21 cm⁻¹. So stiffened, the largest longitudinal d would be 11.1 pC/N and the largest shear coefficient would be 98.2 pC/N. A plate's largest voltage coefficient g is less sensitive, and is 17.4 mV m/N in size, with the field along a. The crystal isn't polar, so an equal pressure on all sides gives no polarisation.", "Those oversensitive figures came out as follows: the shear k² 36.7%, e₃₁,f 3.57 C/m², e₃₁,f²/ε 23.8 GPa, the largest longitudinal d 26.0 pC/N and the largest shear coefficient 320.1 pC/N."]}, "run_times": {"this_property": ["r²SCAN DFPT Γ-point phonons, permittivity and Born charges with their ground state (23 atoms, 36 k-points, further k-points of its own for the field's response): 63 s on 16 vCPUs (AMD EPYC).", "r²SCAN single point with Berry-phase polarisation, 5 runs (23 atoms, 45 k-points): 25 to 35 s each on 4 vCPUs (AMD EPYC), summing to 2.5 min.", "Together these used 27 vCPU-minutes."]}}